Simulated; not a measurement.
{"formula": "La2O3", "space_group": "Ia-3", "property": "barrier to an ion's migration", "of": {"ion": "La", "charge": 3, "mechanism": "vacancy", "path": "the easiest"}, "method": {"name": "HSE06 in a supercell, on paths from nudged elastic bands in the learned potential PET-MAD", "program": "The DFT code, with UPET 0.3.1 and ASE 3.30 for the paths", "known_error": "In our tests on 21 barriers of charged defects in insulators, nearly all of them vacancies, HSE06 missed the measured one by 0.16 eV on average and was too low in 17, where r²SCAN missed by 0.13 eV; none of those had a charge of over 2, for which supercells err more."}, "notes": ["The barrier is the least energy, above the lowest form of one isolated vacancy, at which the hops that were found join into an endless path. The energy to make the vacancy, its binding to other defects, and zero-point motion are left out.", "The supercell has 80 atoms and repeats every 11.4 Å, with the crystal's lattice held. The vacancy is made by removing La³⁺, against a uniform background charge, so no polaron goes with it. A real vacancy may take a lower charge than that. The lattice is r²SCAN's, and HSE06's own could give another barrier. The potential has no notion of charge, so its own energies may be those of another charge.", "The potential's own values and the size corrections come from structures that the learned potential PET-MAD relaxed and DFT didn't. The potential was trained on r²SCAN, and has no notion of charge.", "Each energy has its own size correction, for the strain between the defect and its periodic copies, which the potential finds in a cell of 320 atoms. By a sum over point charges, the charge's interaction with its copies makes the barrier too high by about 1.2 eV divided by the static permittivity, which wasn't calculated.", "HSE06 samples the supercell's whole zone with one special k-point.", "An element's sites are numbered in the order in which the structure lists them.", "The search follows a limited number of forms and hops, and can miss a lower path.", "Fixed settings of the search for hops, unless a run says otherwise: BFGS relaxes the defect's forms to 0.015 eV/Å or for 150 steps, whichever comes first. A band starts with 5 to 9 images between its ends, and has springs of 1 eV/Å² and the improved tangent. FIRE moves it to 0.3 eV/Å or for 25 steps, and then, with its top image climbing and looser limits for the others, to 0.04 eV/Å or for 80 steps. A band that passes a resting place is split there. A top image that hasn't settled is then moved on its own, by BFGS. A hop is given up if its ends relax to other places, if over 0.12 eV/Å is left on its top image, or if an atom jumps over 2.2 Å between images. In a larger cell BFGS relaxes each form and saddle to 0.01 eV/Å or for 110 steps, with a saddle kept from moving along its band. Any band still running 120 minutes into the search is stopped, and so is any relaxation at 180 minutes.", "Fixed settings of DFT's correction of a hop: it takes up to 10 quasi-Newton steps, which start from the potential's force constants and move no atom over 0.2 Å. They end once the next is predicted to change the energy by under 0.02 eV, or 0.06 after the last that is allowed, and that change is added. A saddle whose first forces reach 0.15 eV/Å (rms) is also tested by a step off it, if any step is left. HSE06 takes its own such steps after the semilocal functional's, from that one's geometry and force constants wherever it has settled the cell.", "The remaining notes are on the crystal's structure and ground state.", "The gap in r²SCAN is typically 20 to 30% too narrow, by our tests."], "values": {"barrier_eV": 2.15, "path_crosses_the_crystal": "in all three directions", "hops_calculated_in_DFT": [{"between": "La1 and La2", "length_Å": 4.26, "saddle_above_the_lowest_form_eV": 2.15}, {"between": "La2 and La2", "length_Å": 4.27, "saddle_above_the_lowest_form_eV": 2.37}], "neighbours_of_the_moving_ion": {"at_the_limiting_saddle": "3 O at 2.13 to 2.35 Å", "nearest_other_atom_there": "O at 2.99 Å", "nearest_O_there_had_they_not_moved": "1.92 to 2.45 Å", "nearest_O_when_it_is_on_its_lattice_site": "6 at 2.42 to 2.50 Å"}, "size_correction_in_the_barrier_eV": -0.04, "by_the_learned_potential_alone": {"barrier_eV": 1.89, "energies_along_the_limiting_hop_without_size_correction_eV": [0.0, 0.19, 0.86, 1.7, 1.91, 1.8, 1.86, 1.93, 1.55, 0.69, 0.31], "limiting_hop_bows_by_Å": 0.7}}, "structure": {"cell": {"a": 11.379}, "sites": [["La", "8a", 0, 0, 0], ["La", "24d", 0.2789, 0, 0.25], ["O", "48e", 0.102, 0.1393, 0.6285]], "relaxed_in": "r²SCAN", "starting_structure": "a calculated one from the Materials Project"}, "ground_state": {"method": "r²SCAN", "program": "dft", "energy_above_hull_meV_per_atom": 0, "magnetic_order": "none"}, "notes_on_the_results": {"notes": ["As the potential relaxes it, without DFT, the vacancy is lowest at La1. It is 0.25 eV higher at La2.", "In the potential, and before any correction for the cell's size, the limiting hop has a resting place on the way, 0.13 eV below the saddle.", "For comparison, r²SCAN by the DFT code puts the limiting saddle 2.07 eV above the same form of the vacancy, with the same correction for the cell's size, where HSE06 has 2.15.", "On the vacancy as r²SCAN had relaxed it, HSE06 found forces of 0.05 eV/Å (rms), so small that the gain from relaxing was only estimated. On the saddle as r²SCAN had relaxed it, HSE06 found forces of 0.07 eV/Å (rms), and took 1 step, which moved atoms by up to 0.08 Å.", "In the supercell the potential has 1.93 eV for the saddle that limits its own easiest path, and on the same structures, with no atom moved, a second potential, PET-OMat, has 1.85 eV."]}, "run_times": {"this_property": ["HSE06 single point, 6 runs: from 14 s (40 atoms, 2 k-points) to 72 s (79 atoms, 1 k-point, charged cell) on 16 vCPUs (AMD EPYC), summing to 5.2 min.", "r²SCAN single point, 7 runs: from 9 s (40 atoms, 2 k-points) to 35 s (79 atoms, 1 k-point, charged cell) on 4 vCPUs (AMD EPYC), summing to 3.5 min.", "The learned potential PET-MAD, relaxations and nudged elastic bands for a vacancy's hops (79 atoms, at least 4 paths, minima and saddles relaxed again with 319 atoms): 3.8 min on 16 vCPUs (AMD EPYC).", "The learned potential PET-MAD, finite-difference Hessian to precondition DFT's steps, 3 runs (79 atoms): 82 to 96 s each on 4 vCPUs (AMD EPYC), summing to 4.5 min.", "Together these used 3.0 vCPU-hours."]}}